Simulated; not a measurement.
{"material": "Cu(111) on TiO₂(001) (anatase structure)", "family": "metal films on oxides and halides", "design": {"metal": "Cu(111)", "substrate": "anatase(001)"}, "interface": "Cu(111) on TiO₂(001) (anatase structure)", "metal_structure": "fcc", "model": "A clean film on a clean face, at 0 K. It is strained to a common cell with at least six of its atoms to a layer, and never to a smaller one or a multiple of that, even where the two lattices match, so it usually meets the face at many different sites. The work of adhesion is the work to part them, or twice the metal's surface energy if that is less. The contact angle follows from it by the Young–Dupré equation.", "method": "r²SCAN+rVV10 with PAW at 450 eV, in the DFT code. The learned potential PET-MAD searched for the face's reconstruction and the film's placing, and DFT relaxed the lowest that it found, with the ceramic's lower half held and the film's outer layers rigid. There is no dipole correction. Each material's crystal and surface energy, and an insulator's band edges, were calculated once beforehand, and aren't among this design's timed runs.", "check_against_measurements": {"summary": "The work of adhesion was compared with published wetting, mostly read at second hand (Harding 1970, Ogino 1973, Li 1992, Gladkikh 2015, and others). Nearly all is of liquid drops, whose works were divided by 0.78, the median ratio of the liquids' measured tensions to the calculated surface energies. On 46 pairs, changes were 0.73 J/m² off, against 0.84 for predicting none, but changes of substrate alone were no better than predicting none, and Fe, Co and Ni on silica came out about 1 J/m² too low. So the least change is supported only for a change of metal. A single contact angle, fitted to all pairs, does better, at 0.60. Pairs that reacted in the laboratory were left out, though some are allowed here, such as Ti on MgO. The angle was not scored, and the height and the barrier are unchecked. Three pairs that were found later, on Y₂O₃ and BaTiO₃, were missed by 0.4 to 0.6 J/m², and leave those figures nearly as they are. Only 16 of the listed crystals were compared, so the rest are unchecked, as are films of Sb, Bi and compounds.", "properties": {"work of adhesion": {"bar": "missed, with an error in a change of 0.73 J/m² where at most 0.45 was allowed, and 73% of signs right where 80% were needed", "least_change_taken_as_resolved": "0.8 J/m²"}}, "failed": {"a work of adhesion's change between two substrates": "an error in a change of 0.68 J/m², against a bar of 0.45 and 0.60 for predicting no change"}}, "warnings": ["A barrier below about 1 eV may be no barrier at all, since r²SCAN's Fermi level stops near its own conduction edge, which lies up to 0.8 eV below HSE06's.", "There is no Hubbard U, and no spin unless the metal is a magnet, so electrons that pass to the oxide's cations are poorly described."], "caution": "Some of these results are doubtful; see the notes after them.", "work_of_adhesion_J_per_m2": 1.11, "work_to_part_J_per_m2": 1.11, "work_to_part_before_sides_relax_J_per_m2": 1.48, "work_to_part_by_PET_MAD_J_per_m2": 0.85, "given_back_as_sides_relax_J_per_m2": {"film": 0.06, "ceramic": 0.31}, "contact_angle_degrees": 114, "metal_surface_energy_J_per_m2": 1.85, "ceramic_surface_energy_mean_of_both_faces_J_per_m2": 1.35, "first_layer_above_highest_ceramic_atom_angstrom": 1.49, "first_layer_to_nearest_ceramic_atom": {"Cu–O": {"least_angstrom": 1.98, "mean_angstrom": 2.42, "film_atoms": 15, "film_atoms_near_the_least": 6, "near_means_within_angstrom": 0.35}, "Cu–Ti": {"least_angstrom": 2.66, "mean_angstrom": 2.94, "film_atoms": 15, "film_atoms_near_the_least": 11, "near_means_within_angstrom": 0.35}}, "in_the_top_angstrom_of_a_cell_of_the_bare_face": "2 O and 1 Ti", "area_angstrom2": 85.5, "film_principal_strains": [0.0389, -0.0003], "angle_as_laid_between_film_shortest_in_plane_bond_and_face_shortest_repeat_degrees": 0.0, "k_mesh": [4, 2, 1], "electron_barrier_with_HSE06_edges_eV": 0.17, "ceramic_HSE06_gap_on_its_mesh_eV": 3.67, "barrier_range_over_the_middle_atoms_eV": 0.36, "barrier_definition": "The bulk's HSE06 conduction edge, lined up on the electrostatic potential at the slab's middle atoms, less the slab's r²SCAN+rVV10 Fermi level. The range is the span of those atoms' line-ups. That span is between single sites of a thin, relaxed slab, and isn't the mean's error. In 173 test designs the innermost atoms alone moved the mean by at most about 0.25 eV.", "bulk_HSE06_and_r2SCAN_edges_seconds_on_16_CPUs": 140, "structure_relaxed_by_PET_MAD": {"cell_angstrom": [[-7.551, 0.0, 0.0], [-3.776, -11.327, 0.0], [0.0, 0.0, 27.281]], "elements": ["O", "O", "O", "O", "O", "O", "Ti", "Ti", "Ti", "Ti", "Ti", "Ti", "O", "O", "O", "O", "O", "O", "O", "O", "O", "O", "O", "O", "Ti", "Ti", "Ti", "Ti", "Ti", "Ti", "O", "O", "O", "O", "O", "O", "O", "O", "O", "O", "O", "O", "Ti", "Ti", "Ti", "Ti", "Ti", "Ti", "O", "O", "O", "O", "O", "O", "O", "O", "O", "O", "O", "O", "Ti", "Ti", "Ti", "Ti", "Ti", "Ti", "O", "O", "O", "O", "O", "O", "Cu", "Cu", "Cu", "Cu", "Cu", "Cu", "Cu", "Cu", "Cu", "Cu", "Cu", "Cu", "Cu", "Cu", "Cu", "Cu", "Cu", "Cu", "Cu", "Cu", "Cu", "Cu", "Cu", "Cu", "Cu", "Cu", "Cu", "Cu", "Cu", "Cu", "Cu", "Cu", "Cu", "Cu", "Cu", "Cu", "Cu", "Cu", "Cu", "Cu", "Cu", "Cu", "Cu", "Cu", "Cu", "Cu", "Cu", "Cu", "Cu", "Cu", "Cu", "Cu", "Cu", "Cu", "Cu", "Cu", "Cu", "Cu", "Cu", "Cu"], "positions_angstrom": [[-7.55, -5.865, 5.5], [-7.55, -2.09, 5.5], [-3.775, -5.865, 5.5], [-3.775, -2.09, 5.5], [-7.55, -9.641, 5.5], [-3.775, -9.641, 5.5], [-7.551, -7.514, 6.056], [-7.551, -3.739, 6.056], [-3.775, -7.514, 6.056], [-3.775, -3.739, 6.056], [-7.551, -11.29, 6.056], [-3.775, -11.29, 6.056], [-5.663, -7.745, 6.418], [-5.663, -3.97, 6.418], [-9.439, -7.745, 6.418], [-1.887, -3.97, 6.418], [-1.887, -0.194, 6.418], [-5.663, -0.194, 6.418], [-7.551, -7.46, 7.98], [-7.551, -3.684, 7.98], [-3.775, -7.46, 7.98], [-3.775, -3.684, 7.98], [-7.551, -11.235, 7.98], [-3.775, -11.235, 7.98], [-5.662, -7.584, 8.373], [-5.662, -3.809, 8.373], [-9.438, -7.584, 8.373], [-1.887, -3.809, 8.373], [-1.887, -0.033, 8.373], [-5.662, -0.033, 8.373], [-5.664, -5.664, 8.784], [-5.664, -1.888, 8.784], [-1.888, -5.664, 8.784], [-1.888, -1.888, 8.784], [-5.664, -9.439, 8.784], [-9.439, -9.439, 8.784], [-5.655, -7.555, 10.396], [-5.653, -3.787, 10.371], [-9.443, -7.555, 10.393], [-1.9, -3.787, 10.377], [-1.917, 0.002, 10.371], [-5.638, 0.004, 10.376], [-5.656, -5.682, 10.75], [-5.654, -1.908, 10.728], [-9.437, -5.684, 10.754], [-1.906, -1.908, 10.73], [-5.677, -9.473, 10.759], [-9.414, -9.468, 10.763], [-7.546, -5.598, 11.202], [-7.557, -1.835, 11.13], [-3.771, -5.681, 11.205], [-3.779, -1.879, 11.139], [-7.545, -9.37, 11.182], [-3.774, -9.467, 11.216], [-5.659, -5.592, 12.765], [-5.675, -1.972, 12.685], [-9.43, -5.635, 12.766], [-1.89, -1.938, 12.698], [-5.696, -9.622, 12.786], [-9.4, -9.56, 12.782], [-7.542, -5.498, 13.14], [-7.554, -1.862, 13.059], [-3.776, -5.74, 13.144], [-3.784, -2.046, 13.102], [-7.54, -9.205, 13.173], [-3.776, -9.494, 13.136], [-7.48, -7.473, 13.52], [-7.55, -3.69, 13.745], [-3.811, -7.629, 13.48], [-3.772, -3.808, 13.664], [-3.85, -0.532, 14.168], [-7.537, -0.112, 13.735], [-11.493, -7.822, 15.505], [-6.522, -7.842, 15.576], [-12.778, -10.039, 15.695], [-8.973, -7.869, 15.671], [-7.718, -10.13, 15.673], [-6.403, -12.412, 15.678], [-10.222, -10.061, 15.73], [-8.965, -12.436, 15.642], [-7.707, -14.805, 15.623], [-11.468, -12.262, 15.652], [-10.267, -14.689, 15.592], [-5.238, -5.651, 15.739], [-12.719, -14.658, 15.644], [-7.734, -5.615, 15.854], [-10.202, -5.646, 15.77], [-11.499, -6.402, 17.701], [-6.452, -6.419, 17.739], [-5.199, -8.608, 17.646], [-8.984, -6.42, 17.758], [-7.715, -8.684, 17.682], [-6.453, -10.934, 17.711], [-10.257, -8.627, 17.686], [-8.979, -10.948, 17.706], [-7.709, -13.217, 17.672], [-11.501, -10.896, 17.717], [-10.223, -13.181, 17.623], [-8.983, -15.426, 17.671], [-12.734, -13.167, 17.644], [-11.487, -15.418, 17.736], [-13.997, -15.427, 17.695], [-3.941, -4.919, 19.725], [-6.458, -4.919, 19.725], [-5.2, -7.185, 19.725], [-8.975, -4.919, 19.725], [-7.717, -7.185, 19.725], [-6.458, -9.45, 19.725], [-10.234, -7.185, 19.725], [-8.975, -9.45, 19.725], [-7.717, -11.716, 19.725], [-11.492, -9.45, 19.725], [-10.234, -11.716, 19.725], [-8.975, -13.981, 19.725], [-12.751, -11.716, 19.725], [-11.492, -13.981, 19.725], [-14.009, -13.981, 19.725], [-11.492, -7.94, 21.781], [-6.458, -7.94, 21.781], [-12.751, -10.205, 21.781], [-8.975, -7.94, 21.781], [-7.717, -10.205, 21.781], [-6.458, -12.471, 21.781], [-10.234, -10.205, 21.781], [-8.975, -12.471, 21.781], [-7.717, -14.736, 21.781], [-11.492, -12.471, 21.781], [-10.234, -14.736, 21.781], [-5.2, -5.674, 21.781], [-12.751, -14.736, 21.781], [-7.717, -5.674, 21.781], [-10.234, -5.674, 21.781]]}, "structure_relaxed_by_DFT": {"cell_angstrom": [[-7.551, 0.0, 0.0], [-3.776, -11.327, 0.0], [0.0, 0.0, 27.281]], "elements": ["O", "O", "O", "O", "O", "O", "Ti", "Ti", "Ti", "Ti", "Ti", "Ti", "O", "O", "O", "O", "O", "O", "O", "O", "O", "O", "O", "O", "Ti", "Ti", "Ti", "Ti", "Ti", "Ti", "O", "O", "O", "O", "O", "O", "O", "O", "O", "O", "O", "O", "Ti", "Ti", "Ti", "Ti", "Ti", "Ti", "O", "O", "O", "O", "O", "O", "O", "O", "O", "O", "O", "O", "Ti", "Ti", "Ti", "Ti", "Ti", "Ti", "O", "O", "O", "O", "O", "O", "Cu", "Cu", "Cu", "Cu", "Cu", "Cu", "Cu", "Cu", "Cu", "Cu", "Cu", "Cu", "Cu", "Cu", "Cu", "Cu", "Cu", "Cu", "Cu", "Cu", "Cu", "Cu", "Cu", "Cu", "Cu", "Cu", "Cu", "Cu", "Cu", "Cu", "Cu", "Cu", "Cu", "Cu", "Cu", "Cu", "Cu", "Cu", "Cu", "Cu", "Cu", "Cu", "Cu", "Cu", "Cu", "Cu", "Cu", "Cu", "Cu", "Cu", "Cu", "Cu", "Cu", "Cu", "Cu", "Cu", "Cu", "Cu", "Cu", "Cu"], "positions_angstrom": [[-7.55, -5.865, 5.5], [-7.55, -2.09, 5.5], [-3.775, -5.865, 5.5], [-3.775, -2.09, 5.5], [-7.55, -9.641, 5.5], [-3.775, -9.641, 5.5], [-7.551, -7.514, 6.056], [-7.551, -3.739, 6.056], [-3.775, -7.514, 6.056], [-3.775, -3.739, 6.056], [-7.551, -11.29, 6.056], [-3.775, -11.29, 6.056], [-5.663, -7.745, 6.418], [-5.663, -3.97, 6.418], [-9.439, -7.745, 6.418], [-1.887, -3.97, 6.418], [-1.887, -0.194, 6.418], [-5.663, -0.194, 6.418], [-7.551, -7.46, 7.98], [-7.551, -3.684, 7.98], [-3.775, -7.46, 7.98], [-3.775, -3.684, 7.98], [-7.551, -11.235, 7.98], [-3.775, -11.235, 7.98], [-5.662, -7.584, 8.373], [-5.662, -3.809, 8.373], [-9.438, -7.584, 8.373], [-1.887, -3.809, 8.373], [-1.887, -0.033, 8.373], [-5.662, -0.033, 8.373], [-5.664, -5.664, 8.784], [-5.664, -1.888, 8.784], [-1.888, -5.664, 8.784], [-1.888, -1.888, 8.784], [-5.664, -9.439, 8.784], [-9.439, -9.439, 8.784], [-5.669, -7.561, 10.378], [-5.665, -3.787, 10.357], [-9.453, -7.56, 10.375], [-1.908, -3.787, 10.362], [-1.92, -0.003, 10.356], [-5.657, -0.002, 10.36], [-5.683, -5.651, 10.766], [-5.669, -1.872, 10.739], [-9.437, -5.653, 10.769], [-1.916, -1.872, 10.74], [-5.693, -9.436, 10.767], [-9.431, -9.432, 10.771], [-7.558, -5.632, 11.204], [-7.568, -1.85, 11.139], [-3.786, -5.702, 11.204], [-3.791, -1.895, 11.147], [-7.561, -9.404, 11.175], [-3.789, -9.473, 11.214], [-5.678, -5.589, 12.774], [-5.691, -1.98, 12.695], [-9.439, -5.624, 12.762], [-1.898, -1.948, 12.706], [-5.71, -9.598, 12.778], [-9.418, -9.546, 12.771], [-7.556, -5.498, 13.185], [-7.565, -1.864, 13.067], [-3.785, -5.768, 13.134], [-3.793, -2.088, 13.097], [-7.557, -9.188, 13.168], [-3.79, -9.516, 13.135], [-7.507, -7.478, 13.538], [-7.568, -3.684, 13.75], [-3.816, -7.633, 13.504], [-3.786, -3.844, 13.676], [-3.86, -0.598, 14.174], [-7.554, -0.085, 13.696], [-11.48, -7.817, 15.504], [-6.494, -7.84, 15.603], [-12.762, -10.036, 15.706], [-8.954, -7.865, 15.659], [-7.707, -10.101, 15.68], [-6.385, -12.403, 15.655], [-10.204, -10.051, 15.725], [-8.965, -12.422, 15.626], [-7.701, -14.807, 15.616], [-11.457, -12.25, 15.628], [-10.254, -14.681, 15.569], [-5.234, -5.643, 15.726], [-12.711, -14.661, 15.623], [-7.722, -5.614, 15.837], [-10.186, -5.64, 15.755], [-11.49, -6.406, 17.676], [-6.446, -6.419, 17.717], [-5.188, -8.613, 17.649], [-8.975, -6.423, 17.73], [-7.709, -8.67, 17.68], [-6.45, -10.939, 17.683], [-10.244, -8.625, 17.668], [-8.968, -10.954, 17.679], [-7.701, -13.22, 17.647], [-11.491, -10.899, 17.695], [-10.216, -13.186, 17.604], [-8.98, -15.428, 17.652], [-12.727, -13.173, 17.623], [-11.481, -15.424, 17.711], [-13.985, -15.428, 17.672], [-3.938, -4.921, 19.694], [-6.455, -4.921, 19.694], [-5.196, -7.187, 19.694], [-8.972, -4.921, 19.694], [-7.714, -7.187, 19.694], [-6.455, -9.452, 19.694], [-10.231, -7.187, 19.694], [-8.972, -9.452, 19.694], [-7.714, -11.718, 19.694], [-11.489, -9.452, 19.694], [-10.231, -11.718, 19.694], [-8.972, -13.983, 19.694], [-12.748, -11.718, 19.694], [-11.489, -13.983, 19.694], [-14.006, -13.983, 19.694], [-11.489, -7.942, 21.75], [-6.455, -7.942, 21.75], [-12.748, -10.207, 21.75], [-8.972, -7.942, 21.75], [-7.714, -10.207, 21.75], [-6.455, -12.473, 21.75], [-10.231, -10.207, 21.75], [-8.972, -12.473, 21.75], [-7.714, -14.738, 21.75], [-11.489, -12.473, 21.75], [-10.231, -14.738, 21.75], [-5.196, -5.676, 21.75], [-12.748, -14.738, 21.75], [-7.714, -5.676, 21.75], [-10.231, -5.676, 21.75]]}, "notes_on_the_results": {"warnings": ["The ceramic's top, from which the height is taken, is at its highest O, and 0.52 Å above the bare face's. Of the atoms in its outer 1 Å, 1 of 12 O has risen by 0.54 Å and 2 of 12 O have sunk by 0.11 to 0.14 Å. The rest have kept their heights within 0.1 Å."]}, "run_times": ["search of a film's placings with PET-MAD (132 atoms): 124 s on 16 vCPUs (AMD EPYC).", "r²SCAN+rVV10 relaxation of a slab, 5 runs (60 to 132 atoms): 26 to 406 s each on 16 vCPUs (AMD EPYC, Intel Xeon).", "r²SCAN+rVV10 levels of a slab (132 atoms): 142 s on 16 vCPUs (Intel Xeon)."]}